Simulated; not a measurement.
{"formula": "AgAtCl2", "space_group": "C2/m", "property": "refractive index and optical absorption", "method": {"name": "r²SCAN+rVV10 by independent particles, moved to HSE06's gap, without excitons, local fields, phonons or spin–orbit coupling", "program": "dft", "known_error": "In our tests on 54 crystals with direct gaps over 1.2 eV, it missed the refractive index measured below the gap by 3% on average, while Abbe numbers were about a quarter too high, and absorption near the edge was often only half the measured."}, "notes": ["If p, d or f levels of At form a band edge, spin–orbit coupling mixes them, which can brighten a weak or forbidden transition, though not one that parity forbids, and can shrink the spread between polarisations.", "The onsets share the error of HSE06's gap. In our one test on a compound with trivalent Cu, Ag or Au, the mixed-valent AgO, HSE06's gap was a few tenths of an eV narrower than the measured one, though it often overstates other metals' gaps between d levels.", "Coordinates of k are in the reciprocal axes of the conventional cell.", "The remaining notes are on the crystal's structure and ground state.", "Nearly all the compounds of At from which the hull is built are copies of like elements' compounds, so a missing competing phase is likelier than usual.", "Spin–orbit coupling, left out unless a result names it, is strong in At. In our r²SCAN tests it raised four astatides' formation energies by 0.2 eV per At atom, lowered KAtF₄'s by as much, and narrowed the astatides' gaps by up to 0.9 eV.", "r²SCAN+rVV10 puts Cu's and Ag's filled d levels too high, so such a compound's gap is typically 1 to 2 eV too narrow, and can close."], "caution": "Some of these results are doubtful; see the notes after them.", "values": {"refractive_index_at_long_wavelengths": 2.31, "electronic_permittivity": 5.32, "refractive_index_at_589_nm": 2.55, "refractive_index_at_589_nm_by_polarisation": {"along b": 2.08, "at 30° from a": 2.25, "at 31° from c": 3.2}, "birefringence_at_long_wavelengths": 0.797, "birefringence_at_589_nm": 1.116, "abbe_number": null, "onset_of_direct_absorption_at_1_per_μm_eV": 1.56, "onset_above_band_gap_eV": 0.19, "onset_of_direct_absorption_at_10_per_μm_eV": 2.96, "direct_absorption_at_589_nm_per_μm": 3.2, "efficiency_of_an_ideal_solar_cell_0.5_μm_thick_by_direct_absorption_percent": 24.8}, "structure": {"cell": {"a": 7.157, "b": 4.142, "c": 7.563, "beta": 91.59}, "sites": [["Ag", "2a", 0, 0, 0], ["At", "2d", 0, 0.5, 0.5], ["Cl", "4i", 0.339, 0, 0.1789]], "relaxed_in": "r²SCAN+rVV10", "starting_structure": "a guess, made by putting other elements into another crystal's structure, with its cell estimated from like compounds, by learned potentials and a fit to DFT's volumes"}, "ground_state": {"method": "r²SCAN+rVV10", "program": "dft", "energy_above_hull_meV_per_atom": 29, "magnetic_order": "none"}, "notes_on_the_results": {"notes": ["Every transition is moved up by 0.71 eV, which makes the least direct gap 1.42 eV, as in HSE06. The band gap in HSE06 is 1.38 eV, and without phonons nothing is absorbed between the two.", "The transition across r²SCAN+rVV10's least direct gap, at a point near k = (0.2, 0, 0.42), is weak: its Kane energy 2|p|²/m is 0.15 eV, as a mean over polarisations. No transition at that point up to 3.0 eV higher has a mean Kane energy of 1 eV.", "Some polarisation reaches 1 per μm at 1.43 eV, and at 2.13 eV all of them do, a spread of 0.71 eV. The first polarisation lies along b and the last at 35° from c, 90° apart.", "Up to 8 eV, the mean ε₂, smoothed by 0.1 eV, has peaks of 6.8 at 3.8 eV and 3.7 at 6.1 eV.", "Light of 589 nm lies above the direct gap, so the index there is the real part of a complex one, which we haven't tested and which can change fast with the wavelength. The mean index rises by 0.1108 from 656 to 486 nm, for an Abbe number of 14.0, which doesn't count, since the crystal absorbs at or near those wavelengths.", "Sunlight (AM1.5G) offers 33.8 mA/cm² above the band gap of 1.38 eV, of which a film 500 nm thick on a mirror, with no reflection at its front, absorbs 25.1. With only the radiative loss of a perfect absorber with that gap, a film's efficiency would be 24.8%.", "Spin–orbit coupling, which is left out, narrows the band gap by 0.06 eV, but hardly changes the least direct one.", "In hindsight, the test on AgO probably shows no error of HSE06's."]}, "run_times": {"this_property": ["HSE06 single point with band energies (4 atoms, 144 k-points, bands at 4 k-points): 25 s on 16 vCPUs (Intel Xeon).", "r²SCAN+rVV10 single point with independent-particle optics, 2 runs (4 atoms, 300 k-points): 23 s (1 k-point for the optics, 7 empty bands) and 13 min (21 empty bands, k·p interpolation between the k-points) on 4 vCPUs (Intel Xeon).", "Together these used 61 vCPU-minutes."]}}